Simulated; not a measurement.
{"formula": "C3H5F6FeN4O3P", "space_group": "P-1", "property": "Mössbauer parameters", "of": {"nucleus": "57Fe"}, "method": {"name": "r²SCAN+rVV10", "program": "dft", "known_error": "In our tests its isomer shifts missed 37 measured ones by 0.07 mm/s on average, and its splittings were typically a quarter off, but far more in FeSi, FeP and FeSe and where d orbitals are nearly degenerate."}, "notes": ["The parameters are for atoms at rest. Velocities are for the γ ray of 14.41 keV. The splitting has the sign of eQVzz, for the excited level's tabulated quadrupole moment Q of +160 mb (Stone, IAEA, INDC(NDS)-0833, 2021).", "The isomer shift is against α-iron, at room temperature, from the density at the nucleus by a straight line that is fitted to the measured shifts of 37 sites.", "Where the asymmetry is near 1, the signs and Vzz's axis say little.", "The remaining notes are on the crystal's structure and ground state.", "In a crystal of molecules, the gap in r²SCAN+rVV10 was typically 35 to 45% narrower than by G₀W₀ in our tests."], "values": {"sites": {"Fe": {"isomer_shift_mm_per_s": -0.09, "quadrupole_splitting_mm_per_s": -0.14, "Vzz_1e21_V_per_m2": -0.74, "asymmetry": 0.9, "Vzz_axis": "at 20° to its shortest bond (to N)"}}}, "structure": {"cell": {"a": 7.257, "b": 7.366, "c": 11.902, "alpha": 73.33, "beta": 88.37, "gamma": 61.12}, "sites": [["Fe", "2i", 0.2123, 0.4957, 0.7184], ["C", "2i", 0.3024, 0.3022, 0.9885], ["C", "2i", 0.3609, 0.2199, 0.1149], ["C", "2i", 0.4626, 0.3345, 0.1554], ["P", "1a", 0, 0, 0], ["P", "1f", 0.5, 0, 0.5], ["O", "2i", 0.0222, 0.3224, 0.6137], ["O", "2i", 0.0382, 0.0497, 0.3524], ["O", "2i", 0.4074, 0.596, 0.376], ["N", "2i", 0.0606, 0.7652, 0.6856], ["N", "2i", 0.0968, 0.3839, 0.6653], ["N", "2i", 0.2613, 0.3728, 0.8874], ["N", "2i", 0.4471, 0.4319, 0.6713], ["H", "2i", 0.2173, 0.2422, 0.1553], ["H", "2i", 0.3513, 0.5086, 0.1345], ["H", "2i", 0.3963, 0.6886, 0.8872], ["H", "2i", 0.4698, 0.0442, 0.138], ["H", "2i", 0.5083, 0.2618, 0.2506], ["F", "2i", 0.0171, 0.1185, 0.8661], ["F", "2i", 0.0588, 0.7827, 0.9652], ["F", "2i", 0.2498, 0.9081, 0.037], ["F", "2i", 0.2971, 0.2383, 0.4384], ["F", "2i", 0.3432, 0.9048, 0.5482], ["F", "2i", 0.5006, 0.9384, 0.3799]], "relaxed_in": "r²SCAN+rVV10", "starting_structure": "a measured one from the Crystallography Open Database"}, "ground_state": {"method": "r²SCAN+rVV10", "program": "dft", "energy_above_hull_meV_per_atom": 424, "magnetic_order": "none"}, "notes_on_the_results": {"notes": ["By Löwdin's projections, Fe's d orbitals hold 6.66 electrons, and dxy + dx²−y² − (dxz + dyz)/2 − dz² is +0.04, with z along the axis of Vzz. These counts move charge from anions to cations, so they compare only between sites with like neighbours, and to about 0.03 electron. A positive imbalance makes Vzz more positive, but uneven p orbitals, which aren't counted, often outweigh it.", "The remaining notes are on the crystal's structure and ground state.", "Its volume ends 8% smaller than in the measured structure from which it began. The calculation leaves out thermal and zero-point expansion."]}, "run_times": {"this_property": ["r²SCAN+rVV10 single point with electric field gradients (46 atoms, 75 k-points): 43 s on 16 vCPUs (Intel Xeon).", "r²SCAN+rVV10 single point (46 atoms, 75 k-points): 55 s on 16 vCPUs (Intel Xeon).", "Together these used 26 vCPU-minutes."]}}